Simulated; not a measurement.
{"formula": "PrNiSi2", "space_group": "Cmcm", "property": "Bader charges", "method": {"name": "r²SCAN, with Bader's analysis of the density", "program": "our DFT code", "known_error": "In our tests on ten compounds of lanthanides with 4f in the core, our DFT code's charge on the lanthanide was 0.03 to 0.08 e higher than VASP's, and no other element's differed by more."}, "notes": ["Sites are numbered by element in the order of the structure's list, and are given only where an element's atoms differ by 0.05 e or more.", "A Bader charge is not an oxidation state: in a salt it's usually smaller, and in an alloy it also counts how the atoms share the space.", "Our own script averages the atoms' charges, and gives any maximum of the density on a bond between two like atoms of a non-metal or metalloid to those atoms.", "Electrons between the atoms, as in an electride, count as an atom's unless the density has a maximum there.", "The remaining notes are on the crystal's structure and ground state.", "Pr is calculated as trivalent, with its 4f electrons held in the core, so their moment and levels are left out. Its PAW file is pslibrary's, regenerated with an added f projector that was set by agreement with VASP."], "structure": {"cell": {"a": 4.174, "b": 16.465, "c": 4.065}, "sites": [["Pr", "4c", 0, 0.107, 0.25], ["Ni", "4c", 0, 0.3179, 0.25], ["Si", "4c", 0, 0.4589, 0.25], ["Si", "4c", 0, 0.75, 0.25]], "relaxed_in": "r²SCAN", "starting_structure": "a calculated one from the Materials Project"}, "values": {"mean_charges_e": {"Pr": 1.5, "Ni": -0.8, "Si": -0.35}, "charges_of_unlike_sites_e": {"Si1": -0.72, "Si2": 0.02}, "mean_basin_volumes_Å3": {"Pr": 19.3, "Ni": 14.7, "Si": 17.9}}, "ground_state": {"method": "r²SCAN", "program": "our DFT code", "energy_above_hull_meV_per_atom": 0, "magnetic_order_without_4f_moments": "none"}, "run_times": {"this_property": ["Our DFT code, r²SCAN single point with Bader charges (8 atoms, 576 k-points): 28 s on 4 vCPUs (AMD EPYC)."]}}